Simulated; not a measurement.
{"formula": "TaRuAs", "space_group": "F-43m", "property": "point defect", "of": {"defect": "As vacancy"}, "method": {"name": "HSE06 supercell at one k-point, with the atoms held where r²SCAN left them after a search in PBEsol, and corrected for its size", "program": "VASP 6.6.1, with our DFT code for the band gap and the permittivities, and pydefect 0.10.1 for the correction"}, "notes": ["Each charge's spin was chosen at a k-point that splits degenerate levels, and in PBEsol unless another came close there, so a higher one may be the true one."], "caution": "Some of these results are doubtful; see the notes after them.", "structure": {"cell": {"a": 5.934}, "sites": [["Ta", "4a", 0, 0, 0], ["Ru", "4c", 0.25, 0.25, 0.25], ["As", "4b", 0.5, 0.5, 0.5]], "relaxed_in": "r²SCAN", "starting_structure": "a calculated one from the Alexandria database"}, "values": {"host_band_gap_eV": 1.33, "stable_charges": [1, 0, -1, -2, -3], "transition_levels": [{"charges": "+1/0", "above_valence_band_eV": 0.78, "below_conduction_band_eV": 0.55}, {"charges": "0/-1", "above_valence_band_eV": 0.88, "below_conduction_band_eV": 0.45}, {"charges": "-1/-2", "above_valence_band_eV": 1.05, "below_conduction_band_eV": 0.28}, {"charges": "-2/-3", "above_valence_band_eV": 1.16, "below_conduction_band_eV": 0.17}]}, "ground_state": {"method": "r²SCAN", "program": "our DFT code", "energy_above_hull_meV_per_atom": 0, "magnetic_order": "none"}, "notes_on_the_results": {"notes": ["Charges from +3 to −3 were calculated, in a supercell of 48 atoms whose images lie 10.3 Å apart. There, at one mean-value k-point, away from Γ, VASP relaxed 17 defect structures with PBEsol, and then, with r²SCAN, the best at each charge that the defect held. A relaxation stops, often at its first step in the second functional, once it is predicted to gain under 4 meV more in the first or 8 meV in the second, and that gain is counted. One that runs out of steps may have up to 50 meV left. The size correction (after Kumagai and Oba) uses a static permittivity of 29.", "VASP then ran HSE06 on five of the defect's structures and on the perfect cell, with the atoms held. Those are the states that were stable in r²SCAN or might become so, and the hybrid hasn't tested any other charge. The valence-band top is the perfect cell's highest level, moved by r²SCAN's step from its k-point to the true top, and the gap of 1.3 eV is HSE06's by our DFT code. These values leave out spin–orbit coupling, which narrows the ground state's gap by 0.02 eV.", "As the Fermi level rises through the gap, the defect's charge goes from +1 to 0, then −1, then −2, then −3. (+1/0) lies 0.78 eV above the valence-band top and 0.55 eV below the conduction-band bottom. (0/−1) lies 0.88 eV above the valence-band top and 0.45 eV below the conduction-band bottom. (−1/−2) lies 1.05 eV above the valence-band top and 0.28 eV below the conduction-band bottom. (−2/−3) lies 1.16 eV above the valence-band top and 0.17 eV below the conduction-band bottom.", "Counting from the valence-band top, the study from r²SCAN's energies, in the same gap, has (+1/0) at 0.74 eV; (0/−1) at 0.85 eV; (−1/−2) at 1.04 eV; (−2/−3) at 1.16 eV.", "At a charge of +1, its 4 nearest Ru (at first 2.57 Å away) move about 0.1 Å inwards, and its 6 nearest Ta (at first 2.97 Å away) move about 0.05 Å outwards. At a charge of 0, with one unpaired electron and 64% of the atoms' spin on six Ta, its 4 nearest Ru (at first 2.57 Å away) move about 0.05 Å inwards, and its 6 nearest Ta (at first 2.97 Å away) move about 0.05 Å outwards. At a charge of −1, its 4 nearest Ru (at first 2.57 Å away) move by under 0.05 Å on average, and its 6 nearest Ta (at first 2.97 Å away) move by under 0.05 Å on average. At a charge of −2, with one unpaired electron and 63% of the atoms' spin on five Ta, its 4 nearest Ru (at first 2.57 Å away) move about 0.05 Å outwards, and its 6 nearest Ta (at first 2.97 Å away) move by under 0.05 Å on average. At a charge of −3, with two unpaired electrons and 66% of the atoms' spin on six Ta, its 4 nearest Ru (at first 2.57 Å away) move about 0.05 Å outwards, and its 6 nearest Ta (at first 2.97 Å away) move about 0.05 Å inwards.", "That near the conduction-band bottom, and at so high a charge, (−1/−2) and (−2/−3) may not lie in the gap at all, given the error of the correction for the cell's size.", "In r²SCAN another spin lay about as low at a charge of −1 and −2. The hybrid wasn't run with that spin, so such a charge may be more stable than it seems here.", "The charges 0, −1 and −2 are stable by 0.09 eV at most, which is within this method's error, so they may not all be stable.", "The remaining notes are on the crystal's structure and ground state.", "At its size, the gap in r²SCAN is typically 20 to 40% too narrow, by our tests, and can be under half the real one."], "on_the_method": {"known_error": "This sort of defect wasn't checked systematically, but donors' levels deeper than 0.1 eV were 0.3 eV from measured ones on average, and anion vacancies' 0.5 eV."}}, "run_times": {"this_property": ["Our DFT code, r²SCAN single point (3 atoms, 6×6×6 k-mesh): 5 s on 4 vCPUs (Intel Xeon).", "Our DFT code, HSE06 single point with band energies (3 atoms, 7×7×7 k-mesh, bands at 4 k-points): 38 s on 16 vCPUs (AMD EPYC).", "Our DFT code, r²SCAN single point with band energies (3 atoms, 7×7×7 k-mesh, bands at 4 k-points): 4 s on 4 vCPUs (AMD EPYC).", "Our DFT code, r²SCAN DFPT Γ-point phonons, permittivity and Born charges with their ground state (3 atoms, 432 k-points, further k-points of its own for the field's response): 23 s on 4 vCPUs (AMD EPYC).", "pydefect, finite-size charge corrections, 25 runs: 2 to 5 s each on 4 vCPUs, summing to 63 s.", "Its runs, timed or not, include those on the perfect crystal, and the semilocal search for the defect's structures."]}}